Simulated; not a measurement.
{"formula": "MgInRhO4", "space_group": "P4_122", "property": "spin–orbit splittings at the band edges", "method": {"name": "r²SCAN with spin–orbit coupling", "program": "dft", "known_error": "In our tests on 11 semiconductors with no atom heavier than tellurium, r²SCAN's split-off energies were typically 5% under the measured ones (in Carrier and Wei, arXiv:cond-mat/0403409), while its gaps are usually too narrow, and its spin splittings have had only one test against measurement (Sakano et al., arXiv:1205.3005)."}, "notes": ["The bands, and so the gap, were made self-consistent with spin–orbit coupling, with no atom moved.", "Coordinates of k are in the reciprocal axes of the conventional cell.", "The remaining notes are on the crystal's structure and ground state.", "The gap of an oxide of Zn, Cd, In or tetravalent Sn in r²SCAN is often half the real one."], "caution": "Some of these results are doubtful; see the notes after them.", "values": {"r²SCAN_gap_without_the_coupling_eV": 1.88, "r²SCAN_gap_with_the_coupling_eV": 1.88, "valence_top_at": "near k = (0.5, 0.5, 0.08)", "conduction_bottom_at": "near k = (0.5, 0.5, 0.08)", "valence_spin_splitting_meV": 10, "valence_spin_splitting_coefficient_α_eV_Å": 0.09, "conduction_spin_splitting_meV": 0, "conduction_spin_splitting_coefficient_α_eV_Å": "under 0.05"}, "structure": {"cell": {"a": 6.176, "c": 8.728}, "sites": [["Mg", "4c", 0.2535, 0.2535, 0.375], ["In", "4a", 0, 0.2577, 0], ["Rh", "4b", 0.5, 0.2564, 0], ["O", "8d", 0.0194, 0.2605, 0.7513], ["O", "8d", 0.2623, 0.4893, 0.986]], "relaxed_in": "r²SCAN", "starting_structure": "a calculated one from the Open Quantum Materials Database"}, "ground_state": {"method": "r²SCAN", "program": "dft", "energy_above_hull_meV_per_atom": 18, "magnetic_order": "none"}, "notes_on_the_results": {"notes": ["r²SCAN's gap with the coupling, 1.88 eV, is well under HSE06's with spin–orbit coupling, 3.28, which can make the spin splittings many times too large.", "Without the coupling, the conduction edge at M has three levels within 191 meV. With it, the second pair of levels there lies 191 meV higher than the first, and the third 192 meV higher. The closest fit to one threefold level has a split-off energy of 1.5 meV. That doesn't count as a value, since unrelated levels can fit so small an energy by chance.", "Without the coupling, the valence edge isn't a threefold level that lies clear of the other bands, so it gets no split-off energy.", "Spins at the valence edge: the band's two branches lie 10 meV apart. The edge lies 0.060 Å⁻¹ from M, where time reversal makes them meet, and 1.7 meV higher than the band there. Near M they part by 2αk, with a linear coefficient α of 0.09 eV Å along [0 0 1] and 0.05 across it. The spins point towards the point or away from it, in a radial pattern. Their component along any one axis makes up at most 57% of their squared length, with each direction of k weighted by its splitting squared. Rashba's pattern makes up 0% of the spins' squared length, with the same weights.", "Spins at the conduction edge: the band's two branches lie within 1 meV of each other. Near M they have no splitting that is linear in k, or one with a coefficient under 0.05 eV Å. The fit gives about 0.016, which is too small to be resolved here."]}, "run_times": {"this_property": ["r²SCAN+SOC single point with band energies (28 atoms, 36 k-points, with a search for the band edges over many further k-points): 96 s on 16 vCPUs (AMD EPYC)."]}}